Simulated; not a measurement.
{"formula": "LiPaZrS4", "space_group": "Imma", "property": "orbital make-up of the electronic states", "method": {"name": "r²SCAN, with Löwdin's projections of the states", "program": "our DFT code", "known_error": "In our tests on 61 crystals, our DFT code and VASP agreed within 0.05 eV on a centre and 1 point on a share nine times in ten, but another choice of orbitals often changes a share by 10 to 60% of itself, and typically moves a centre by 0.1 eV, or by 0.3 for an early metal's d and 0.7 for a metal's p."}, "notes": ["Our DFT code projects the states on free atoms' orbitals, made orthogonal by Löwdin's method, and our own script averages over energy, so counts and shares are approximate.", "A shell's centre is the mean energy of the middle 80% of its filled states, over all its element's atoms, and its marks are the means around their 10% and 90% points. Its count includes its share of the bonds, so a formally empty shell has one too.", "Energies are from the Fermi level, and states are counted down to −12 eV, or −17 for Pa 6d, Zr 4d and S 3p. A shell may have gaps between its marks, so its centre is a mean and needn't be a level. Weight in a distant band can pull a mark far out, and the centre too.", "In reality the 5f states of Pa are much changed by spin–orbit coupling and by correlation, which are left out, so their figures are only a rough guide.", "Densities of states are of both spins, and are converged to about 5%, except beside narrow peaks and in dips. Those at the Fermi level are averaged over about 0.1 eV, so beside a steep edge they take in its tail.", "The rest of the states lies in shells that aren't named, such as most elements' outer s, or in no orbital, as between the atoms. Most metals' empty p shells aren't projected on, so their neighbours' counts and shares take in part of that weight.", "The d shell of Pa is wide enough to take in part of the neighbours' states, so its weight in the filled states and at the Fermi level can be too high.", "The remaining notes are on the crystal's structure and ground state.", "Few compounds of Pa have been made, so a missing competing phase is likelier than usual.", "A partly filled 5f shell has several states in r²SCAN, and a calculation can end in one that is up to 0.1 eV per atom above the lowest, with another gap and another ranking of the magnetic orders.", "r²SCAN puts the filled 5f levels of protactinium too high and the empty ones too low, which can close a gap, and then makes its magnetic order unreliable.", "r²SCAN can give a metal moments that are too large, or that the real one lacks, and can choose the wrong order."], "caution": "The crystal's structure or ground state is in some doubt; see the notes after the results.", "values": {"filled_shells": {"Pa 6d": {"electrons_per_atom": 2.5, "centre_eV": null, "lower_mark_eV": null, "upper_mark_eV": -2.5}, "Pa 5f": {"electrons_per_atom": 1.8, "centre_eV": -1.54, "lower_mark_eV": -4.1, "upper_mark_eV": -0.1}, "Zr 4d": {"electrons_per_atom": 2.7, "centre_eV": null, "lower_mark_eV": null, "upper_mark_eV": -0.2}, "S 3p": {"electrons_per_atom": 4.6, "centre_eV": -4.08, "lower_mark_eV": -5.3, "upper_mark_eV": -2.9}}, "states_at_the_fermi_level_per_eV_per_atom": 0.46, "mean_states_per_eV_per_atom_in_ranges_from_the_fermi_level": {"−1.5 to 0 eV": 0.19, "−0.3 to 0 eV": 0.66, "0 to 0.3 eV": 0.54, "0 to 1.5 eV": 1.24}, "shares_at_the_fermi_level_percent": {"Pa 5f": 43, "Zr 4d": 34, "Pa 6d": 11, "S 3p": 8, "the rest": 5}, "states_at_the_fermi_level_per_eV_per_atom_of_its_element": {"Pa 6d": 0.34, "Pa 5f": 1.38, "Zr 4d": 1.1, "S 3p": 0.06}}, "structure": {"cell": {"a": 7.438, "b": 8.054, "c": 10.87}, "sites": [["Li", "4e", 0, 0.25, 0.6356], ["Pa", "4a", 0, 0, 0], ["Zr", "4c", 0.25, 0.25, 0.25], ["S", "8h", 0, 0.021, 0.25], ["S", "8i", 0.2469, 0.25, 0.0097]], "relaxed_in": "r²SCAN", "starting_structure": "a calculated one from the Alexandria database"}, "ground_state": {"method": "r²SCAN", "program": "our DFT code", "energy_above_hull_meV_per_atom": 49, "magnetic_order": "ferromagnetic"}, "notes_on_the_results": {"notes": ["Part of Pa 6d lies far down, among the s bands, which pull its lower mark down to −13.9 eV, and can pull its centre too, which comes out at −5.88 eV, so neither is given as a value.", "Part of Zr 4d lies far down, among the s bands, which pull its lower mark down to −9.7 eV, and can pull its centre too, which comes out at −3.79 eV, so neither is given as a value.", "Within 1.5 eV of the Fermi level the density of states, per eV and atom and averaged over about 0.1 eV, is highest (2.45) at +1.30 eV. Unaveraged, it is under 0.002, as in a gap or a very light band, from about −2.48 to −0.78 eV.", "The remaining notes are on the crystal's structure and ground state.", "The ground state's moments on protactinium are the spins alone, without the orbital moments that spin–orbit coupling brings. The real moments on protactinium, and their order, may be quite different, or they may vanish.", "Spin–orbit coupling takes the ground state's density of states at the Fermi level from 0.46 to 0.61 per eV per atom. So large a change may come from a sharp peak, and is then unreliable."]}, "run_times": {"this_property": ["Our DFT code, r²SCAN single point with density of states (14 atoms, 6×6×6 k-mesh, 11×11×11 k-mesh for the density of states, spin-polarised): 1.7 min on 16 vCPUs (Intel Xeon)."]}}